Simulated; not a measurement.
{"formula": "Ra2MnNpO6", "space_group": "Fm-3m", "property": "relaxed structure and formation energy", "method": {"name": "r²SCAN+U (U = 1.7 eV on Mn and 1 eV on Np)", "program": "dft", "known_error": "On 18 oxides and halides of Np and Pu in our tests, each left out of the fit of its elements' energies, it missed measured formation enthalpies by 0.04 eV per atom on average, but, partly against estimated enthalpies, it put some halides 0.05 to 0.27 too low."}, "notes": ["DFT took every step of the relaxation. No distortion of lower symmetry was looked for, except any that an order of spins or orbitals brings, so the crystal may be unstable against one.", "The values with spin–orbit coupling rest on a further run, with no atom moved and the spins started along c. All the others leave it out.", "The hull is built from a list of measured and predicted phases of these elements, in the same method. Most of those were relaxed by a learned potential and then loosely by DFT, which in a few left the potential's cell as it was.", "The energies of the metals with a U, and of O₂, F₂ and Cl₂, each have a shift that is fitted to measured formation enthalpies.", "The formation energy is relative to bcc Ra, Mn's fitted energy, Np's fitted energy and O₂'s fitted energy.", "Our list of phases has no other structure of this formula, so none was compared.", "Nearly all the compounds of Ra from which the hull is built are copies of like elements' compounds, so a missing competing phase is likelier than usual.", "The moments on neptunium are the spins alone, without the orbital moment, which opposes the spin and is usually as large or larger. The real moments on neptunium, and their order, may be quite different, or they may vanish.", "Radium and neptunium have no stable isotopes, so this crystal is radioactive.", "The formation energy isn't corrected for spin–orbit coupling.", "In our tests on oxides, the gap in r²SCAN with a U missed measured ones by 0.5 eV on average, and was about as often too wide as too narrow.", "r²SCAN+U can choose the wrong magnetic order, or give one to a crystal that really has none."], "caution": "Some of these results are doubtful; see the notes after them.", "values": {"formation_energy_eV_per_atom": -2.978, "energy_above_hull_meV_per_atom": 0, "band_gap_eV": 1.7, "gap_is_direct": false, "least_direct_gap_eV": 1.75, "density_g_per_cm3": 8.99, "volume_Å3_per_atom": 15.51, "magnetic_order": "ferromagnetic", "kind_of_order_is_decided_in_this_method": true, "net_moment_μB_per_formula_unit": 6.0, "band_gap_with_spin_orbit_eV": 1.67, "dimensions_of_bonding": 3, "is_polar": false, "nearest_neighbours_Å": {"Np–O": 2.09, "Mn–O": 2.18, "Ra–O": 3.02}, "neighbours": {"Ra": "12 O at 3.02 Å [RaO₁₂ cuboctahedron]", "Mn": "6 O at 2.18 Å [MnO₆ octahedron]", "Np": "6 O at 2.09 Å [NpO₆ octahedron]", "O": "1 Np at 2.09 Å, 1 Mn at 2.18 Å and 4 Ra at 3.02 Å"}, "shortest_distances_of_other_pairs_Å": {"Ra–Mn": 3.69, "Ra–Np": 3.69}, "lowest_mixture_of_other_formulas": [{"formula": "RaMnO3", "space_group": "P6_3/mmc", "share_of_atoms": 0.5, "formation_energy_eV_per_atom": -2.487, "structure_is_by_analogy": true}, {"formula": "RaNpO3", "space_group": "Pnma", "share_of_atoms": 0.5, "formation_energy_eV_per_atom": -3.384, "structure_is_by_analogy": true}], "energy_above_that_mixture_meV_per_atom": -43}, "structure": {"cell": {"a": 8.529}, "sites": [["Ra", "8c", 0.25, 0.25, 0.25], ["Mn", "4a", 0, 0, 0], ["Np", "4b", 0.5, 0.5, 0.5], ["O", "24e", 0.2552, 0, 0]], "relaxed_in": "r²SCAN+U (U = 1.7 eV on Mn and 1 eV on Np)", "before_relaxation": {"source": "a guess, made by putting other elements into another crystal's structure, with its cell estimated from like compounds, by learned potentials and a fit to DFT's volumes", "space_group": "Fm-3m", "cell": {"a": 8.462}, "sites": [["Ra", "8c", 0.25, 0.25, 0.25], ["Mn", "4a", 0, 0, 0], ["Np", "4b", 0.5, 0.5, 0.5], ["O", "24e", 0.2499, 0, 0]]}}, "notes_on_the_results": {"notes": ["Through its 12 O, Ra shares faces with 6 Ra, 4 Mn and 4 Np, and corners with 12 Ra. Through its 6 O, Mn shares faces with 8 Ra, and corners with 6 Np. Through its 6 O, Np shares faces with 8 Ra, and corners with 6 Mn.", "The relaxed crystal is itself among the listed phases, one built by analogy with a form of Ba₂MnPuO₆.", "Occupations of the d and f shells' natural orbitals, out of 1 for each spin, with U = 1.7 eV on Mn and 1 eV on Np: Mn, majority 0.99 × 3, 0.95 × 2 and minority 0.11 × 2, 0.03 × 3; Np, majority 1.00, 0.43 × 3, 0.14 × 3 and minority 0.22 × 3, 0.12 × 3, 0.00. These 5f orbitals are found without spin–orbit coupling, which would mix them, so the real states are combinations of them.", "The electrons with a U may settle in several states, and this is the lowest that a search found in this cell.", "The band gap is indirect, from X to L. Both edges of the gap belong to the majority spin. The least direct gap within one spin lies at L."]}, "run_times": {"relaxation_and_ground_state": ["r²SCAN+U single point, 14 runs (spin-polarised): from 13 s (10 atoms, 4×4×4 k-mesh, light settings) to 1.9 min (20 atoms, 108 k-points) on 4 vCPUs (Intel Xeon), summing to 8.6 min.", "r²SCAN+U single point (40 atoms, 100 k-points, spin-polarised): 2.2 min on 16 vCPUs (Intel Xeon).", "r²SCAN+U search for the lowest filling of the orbitals, 2 runs (10 atoms, 16 k-points, spin-polarised, light settings): 11 to 57 s each on 4 vCPUs (Intel Xeon).", "r²SCAN+U relaxation (10 atoms, 4×4×4 k-mesh, spin-polarised, 6 steps): 52 s on 4 vCPUs (Intel Xeon).", "r²SCAN+U relaxation, 2 runs (spin-polarised): 2.0 min (20 atoms, 36 k-points, 7 steps) and 4.5 min (40 atoms, 16 k-points, 8 steps) on 16 vCPUs.", "r²SCAN+U single point with band energies, 4 runs (10 atoms, spin-polarised): from 21 s (4×4×4 k-mesh, bands at 12 k-points) to 47 s (6×6×6 k-mesh, bands at 33 k-points) on 4 vCPUs (Intel Xeon), summing to 2.0 min.", "r²SCAN+U+SOC single point with band energies (10 atoms, 4×4×4 k-mesh, bands at 12 k-points): 2.4 min on 4 vCPUs (Intel Xeon).", "Together these used 3.3 vCPU-hours."]}}